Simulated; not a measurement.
{"material": "Ta(110) on Nb₂O₅(100) (B-type pentoxide structure)", "family": "metal films on ceramics with which they would react", "design": {"metal": "Ta(110)", "substrate": "Nb2O5(100)"}, "interface": "Ta(110) on Nb₂O₅(100) (B-type pentoxide structure)", "metal_structure": "bcc", "model": "A clean film on a clean face, at 0 K. It is strained to a common cell with at least six of its atoms to a layer, and never to a smaller one or a multiple of that, even where the two lattices match, so it usually meets the face at many different sites. The work of adhesion is the work to part them, or twice the metal's surface energy if that is less. The contact angle follows from it by the Young–Dupré equation.", "method": "r²SCAN+rVV10 with PAW at 450 eV, in the DFT code. The learned potential PET-MAD searched for the face's reconstruction and the film's placing, and DFT relaxed the lowest that it found, with the ceramic's lower half held and the film's outer layers rigid. There is no dipole correction. Each material's crystal and surface energy, and an insulator's band edges, were calculated once beforehand, and aren't among this design's timed runs.", "check_against_measurements": {"summary": "This method failed its check. On 45 pairs that would react, changes in the work of adhesion were 1.3 J/m² from those of liquid drops, mostly read at second hand, where 0.45 was allowed and predicting none gives 0.94. Under half of the large changes had the right sign. The drops' works were divided by 0.78, for temperature. A real drop lies on the products of its reaction, while this film lies on the unreacted crystal. The angle was not scored, and the height and any barrier are unchecked.", "properties": {}}, "known_limit": "The work to part is the strained film's, while the metal's surface energy is the unstrained one. The contact angle, the cap on the work of adhesion and any interface energy therefore mix the two, and may be biased where the strain changes the film's area by over 5%, as it does in this cell. The size of that bias wasn't calculated.", "warnings": ["A barrier below about 1 eV may be no barrier at all, since r²SCAN's Fermi level stops near its own conduction edge, which lies up to 0.8 eV below HSE06's.", "There is no Hubbard U, and no spin unless the metal is a magnet, so electrons that pass to the oxide's cations are poorly described."], "work_of_adhesion_J_per_m2": 3.77, "work_to_part_J_per_m2": 3.77, "work_to_part_before_sides_relax_J_per_m2": 7.16, "work_to_part_by_PET_MAD_J_per_m2": 3.25, "given_back_as_sides_relax_J_per_m2": {"film": 0.18, "ceramic": 3.21}, "contact_angle_degrees": 71, "metal_surface_energy_J_per_m2": 2.86, "ceramic_surface_energy_mean_of_both_faces_J_per_m2": 1.17, "first_layer_above_highest_ceramic_atom_angstrom": 1.14, "first_layer_to_nearest_ceramic_atom": {"Ta–O": {"least_angstrom": 2.01, "mean_angstrom": 2.1, "film_atoms": 10, "film_atoms_near_the_least": 10, "near_means_within_angstrom": 0.35}, "Ta–Nb": {"least_angstrom": 2.76, "mean_angstrom": 2.98, "film_atoms": 10, "film_atoms_near_the_least": 9, "near_means_within_angstrom": 0.35}}, "in_the_top_angstrom_of_a_cell_of_the_bare_face": "4 O and 2 Nb", "area_angstrom2": 81.0, "film_principal_strains": [0.0311, 0.0235], "angle_as_laid_between_film_shortest_in_plane_bond_and_face_shortest_repeat_degrees": 0.0, "k_mesh": [4, 3, 1], "electron_barrier_with_HSE06_edges_eV": 0.14, "ceramic_HSE06_gap_on_its_mesh_eV": 4.18, "barrier_range_over_the_middle_atoms_eV": 0.56, "barrier_definition": "The bulk's HSE06 conduction edge, lined up on the electrostatic potential at the slab's middle atoms, less the slab's r²SCAN+rVV10 Fermi level. The range is the span of those atoms' line-ups. That span is between single sites of a thin, relaxed slab, and isn't the mean's error. In 173 test designs the innermost atoms alone moved the mean by at most about 0.25 eV.", "bulk_HSE06_and_r2SCAN_edges_seconds_on_16_CPUs": 34, "crystals": ["Nb₂O₅ is indexed in C2/c, with a = 12.775 Å, b = 4.868 Å, c = 5.549 Å, β = 105.1°, as DFT relaxed it. It started from the Crystallography Open Database's entry 1528678, which PET-MAD relaxed first."], "structure_relaxed_by_PET_MAD": {"cell_angstrom": [[4.868, 5.549, 0.0], [-9.736, 5.549, 0.0], [0.0, 0.0, 30.191]], "elements": ["O", "O", "O", "O", "O", "O", "Nb", "Nb", "Nb", "Nb", "Nb", "Nb", "O", "O", "O", "O", "O", "O", "O", "O", "O", "O", "O", "O", "O", "O", "O", "O", "O", "O", "Nb", "Nb", "Nb", "Nb", "Nb", "Nb", "O", "O", "O", "O", "O", "O", "O", "O", "O", "O", "O", "O", "Nb", "Nb", "Nb", "Nb", "Nb", "Nb", "O", "O", "O", "O", "O", "O", "O", "O", "O", "O", "O", "O", "O", "O", "O", "O", "O", "O", "Nb", "Nb", "Nb", "Nb", "Nb", "Nb", "O", "O", "O", "O", "O", "O", "Ta", "Ta", "Ta", "Ta", "Ta", "Ta", "Ta", "Ta", "Ta", "Ta", "Ta", "Ta", "Ta", "Ta", "Ta", "Ta", "Ta", "Ta", "Ta", "Ta", "Ta", "Ta", "Ta", "Ta", "Ta", "Ta", "Ta", "Ta", "Ta", "Ta", "Ta", "Ta", "Ta", "Ta", "Ta", "Ta", "Ta", "Ta", "Ta", "Ta"], "positions_angstrom": [[-5.029, 3.456, 5.5], [-5.029, 9.005, 5.5], [-0.161, 3.456, 5.5], [-4.705, 6.231, 5.501], [0.163, 0.683, 5.501], [0.163, 6.231, 5.501], [-3.788, 10.16, 6.29], [1.08, 4.612, 6.29], [-3.788, 4.612, 6.29], [-1.082, 7.386, 6.291], [-5.95, 7.386, 6.291], [-1.082, 1.837, 6.291], [-2.546, 8.746, 6.31], [2.322, 3.198, 6.31], [-2.546, 3.198, 6.31], [-2.32, 5.971, 6.31], [-7.188, 5.971, 6.31], [2.548, 5.971, 6.31], [-0.503, 7.501, 8.089], [-5.371, 7.501, 8.089], [-0.503, 1.952, 8.089], [-4.365, 10.275, 8.088], [0.503, 4.726, 8.088], [-4.365, 4.726, 8.088], [-2.711, 6.636, 9.42], [-7.579, 6.636, 9.42], [2.157, 6.636, 9.42], [-2.157, 9.411, 9.42], [2.711, 3.862, 9.42], [-2.157, 3.862, 9.42], [-1.182, 7.946, 9.815], [-6.05, 7.946, 9.815], [-1.182, 2.398, 9.815], [-8.554, 5.172, 9.814], [1.182, 5.172, 9.814], [-3.686, 5.172, 9.814], [-0.35, 6.066, 10.628], [-5.218, 6.066, 10.628], [-0.35, 0.518, 10.628], [-4.518, 8.84, 10.628], [0.35, 3.292, 10.628], [-4.518, 3.292, 10.628], [-2.206, 7.68, 11.699], [-7.061, 7.678, 11.736], [-2.187, 2.144, 11.712], [-7.548, 4.884, 11.711], [2.174, 4.908, 11.726], [-2.656, 4.927, 11.712], [-1.199, 5.964, 12.485], [-6.118, 5.914, 12.483], [3.626, 5.943, 12.493], [-3.663, 8.673, 12.485], [1.222, 3.165, 12.502], [-3.579, 3.212, 12.491], [-4.742, 4.844, 13.281], [-4.812, 10.294, 13.221], [0.084, 4.795, 13.301], [-4.974, 7.53, 13.313], [-0.108, 2.014, 13.268], [-0.073, 7.611, 13.204], [-2.562, 8.981, 14.071], [2.227, 3.394, 14.164], [-2.538, 3.46, 14.128], [-2.271, 6.29, 14.078], [-7.197, 6.144, 14.098], [2.548, 6.177, 14.125], [-4.89, 11.792, 15.564], [0.041, 6.422, 15.549], [-4.868, 6.311, 15.955], [0.112, 9.211, 15.629], [-4.969, 8.99, 15.617], [-0.027, 3.535, 15.857], [-3.67, 10.376, 15.201], [1.276, 4.964, 15.244], [-3.488, 5.066, 15.161], [-1.176, 7.854, 15.165], [-6.256, 7.621, 15.18], [-1.311, 2.114, 15.241], [-2.684, 7.645, 16.414], [-7.8, 7.386, 16.547], [-2.778, 2.492, 16.631], [-6.965, 4.856, 16.383], [2.772, 4.572, 16.605], [-1.945, 5.175, 16.556], [-0.456, 6.257, 17.626], [0.506, 8.901, 17.655], [-2.444, 9.067, 17.832], [-5.369, 9.272, 17.654], [1.395, 11.752, 17.684], [-1.407, 11.922, 17.667], [-4.444, 11.922, 17.658], [-7.314, 11.847, 17.753], [-3.458, 14.564, 17.772], [3.461, 9.126, 17.796], [0.482, 4.928, 20.03], [1.45, 7.689, 20.101], [-1.436, 7.635, 20.049], [-4.383, 7.704, 19.996], [2.41, 10.426, 20.08], [-0.506, 10.444, 19.998], [-3.443, 10.515, 20.041], [-6.335, 10.466, 20.101], [-2.425, 13.272, 20.067], [-5.363, 13.232, 20.052], [-0.494, 6.303, 22.361], [0.479, 9.077, 22.361], [-2.442, 9.077, 22.361], [-5.363, 9.077, 22.361], [1.453, 11.852, 22.361], [-1.468, 11.852, 22.361], [-4.389, 11.852, 22.361], [-7.31, 11.852, 22.361], [-3.415, 14.626, 22.361], [3.4, 9.077, 22.361], [0.479, 4.916, 24.691], [1.453, 7.69, 24.691], [-1.468, 7.69, 24.691], [-4.389, 7.69, 24.691], [2.426, 10.464, 24.691], [-0.494, 10.464, 24.691], [-3.415, 10.464, 24.691], [-6.336, 10.464, 24.691], [-2.442, 13.239, 24.691], [-5.363, 13.239, 24.691]]}, "structure_relaxed_by_DFT": {"cell_angstrom": [[4.868, 5.549, 0.0], [-9.736, 5.549, 0.0], [0.0, 0.0, 30.191]], "elements": ["O", "O", "O", "O", "O", "O", "Nb", "Nb", "Nb", "Nb", "Nb", "Nb", "O", "O", "O", "O", "O", "O", "O", "O", "O", "O", "O", "O", "O", "O", "O", "O", "O", "O", "Nb", "Nb", "Nb", "Nb", "Nb", "Nb", "O", "O", "O", "O", "O", "O", "O", "O", "O", "O", "O", "O", "Nb", "Nb", "Nb", "Nb", "Nb", "Nb", "O", "O", "O", "O", "O", "O", "O", "O", "O", "O", "O", "O", "O", "O", "O", "O", "O", "O", "Nb", "Nb", "Nb", "Nb", "Nb", "Nb", "O", "O", "O", "O", "O", "O", "Ta", "Ta", "Ta", "Ta", "Ta", "Ta", "Ta", "Ta", "Ta", "Ta", "Ta", "Ta", "Ta", "Ta", "Ta", "Ta", "Ta", "Ta", "Ta", "Ta", "Ta", "Ta", "Ta", "Ta", "Ta", "Ta", "Ta", "Ta", "Ta", "Ta", "Ta", "Ta", "Ta", "Ta", "Ta", "Ta", "Ta", "Ta", "Ta", "Ta"], "positions_angstrom": [[-5.029, 3.456, 5.5], [-5.029, 9.005, 5.5], [-0.161, 3.456, 5.5], [-4.705, 6.231, 5.501], [0.163, 0.683, 5.501], [0.163, 6.231, 5.501], [-3.788, 10.16, 6.29], [1.08, 4.612, 6.29], [-3.788, 4.612, 6.29], [-1.082, 7.386, 6.291], [-5.95, 7.386, 6.291], [-1.082, 1.837, 6.291], [-2.546, 8.746, 6.31], [2.322, 3.198, 6.31], [-2.546, 3.198, 6.31], [-2.32, 5.971, 6.31], [-7.188, 5.971, 6.31], [2.548, 5.971, 6.31], [-0.503, 7.501, 8.089], [-5.371, 7.501, 8.089], [-0.503, 1.952, 8.089], [-4.365, 10.275, 8.088], [0.503, 4.726, 8.088], [-4.365, 4.726, 8.088], [-2.711, 6.636, 9.42], [-7.579, 6.636, 9.42], [2.157, 6.636, 9.42], [-2.157, 9.411, 9.42], [2.711, 3.862, 9.42], [-2.157, 3.862, 9.42], [-1.182, 7.946, 9.815], [-6.05, 7.946, 9.815], [-1.182, 2.398, 9.815], [-8.554, 5.172, 9.814], [1.182, 5.172, 9.814], [-3.686, 5.172, 9.814], [-0.35, 6.066, 10.628], [-5.218, 6.066, 10.628], [-0.35, 0.518, 10.628], [-4.518, 8.84, 10.628], [0.35, 3.292, 10.628], [-4.518, 3.292, 10.628], [-2.192, 7.712, 11.669], [-7.038, 7.713, 11.712], [-2.174, 2.18, 11.692], [-7.565, 4.919, 11.68], [2.163, 4.943, 11.7], [-2.676, 4.971, 11.684], [-1.207, 6.018, 12.499], [-6.138, 5.95, 12.48], [3.624, 6.016, 12.517], [-3.658, 8.706, 12.496], [1.25, 3.229, 12.491], [-3.575, 3.274, 12.492], [-4.774, 4.859, 13.235], [-4.818, 10.315, 13.177], [0.068, 4.814, 13.263], [-4.957, 7.546, 13.284], [-0.084, 2.047, 13.225], [-0.055, 7.633, 13.156], [-2.536, 9.046, 14.042], [2.234, 3.442, 14.149], [-2.488, 3.497, 14.109], [-2.311, 6.329, 14.07], [-7.202, 6.205, 14.09], [2.514, 6.205, 14.11], [-4.919, 11.809, 15.549], [0.063, 6.468, 15.549], [-4.863, 6.351, 15.95], [0.098, 9.228, 15.576], [-4.98, 9.041, 15.578], [-0.027, 3.573, 15.865], [-3.676, 10.433, 15.175], [1.268, 4.988, 15.235], [-3.51, 5.072, 15.16], [-1.185, 7.852, 15.143], [-6.247, 7.67, 15.189], [-1.29, 2.177, 15.194], [-2.758, 7.741, 16.325], [-7.822, 7.414, 16.536], [-2.78, 2.495, 16.55], [-6.939, 4.908, 16.32], [2.778, 4.644, 16.543], [-1.931, 5.264, 16.542], [-0.426, 6.298, 17.676], [0.5, 8.952, 17.626], [-2.449, 9.111, 17.77], [-5.358, 9.289, 17.638], [1.416, 11.828, 17.643], [-1.432, 11.942, 17.632], [-4.452, 11.943, 17.692], [-7.3, 11.893, 17.745], [-3.456, 14.631, 17.73], [3.454, 9.151, 17.727], [0.471, 4.948, 19.991], [1.448, 7.718, 20.028], [-1.45, 7.686, 19.981], [-4.393, 7.744, 19.926], [2.411, 10.477, 20.011], [-0.481, 10.491, 19.923], [-3.426, 10.54, 19.984], [-6.325, 10.514, 20.03], [-2.42, 13.303, 20.012], [-5.352, 13.28, 19.993], [-0.491, 6.339, 22.23], [0.483, 9.114, 22.23], [-2.438, 9.114, 22.23], [-5.359, 9.114, 22.23], [1.456, 11.888, 22.23], [-1.465, 11.888, 22.23], [-4.386, 11.888, 22.23], [-7.306, 11.888, 22.23], [-3.412, 14.662, 22.23], [3.404, 9.114, 22.23], [0.483, 4.952, 24.56], [1.456, 7.727, 24.56], [-1.465, 7.727, 24.56], [-4.386, 7.727, 24.56], [2.43, 10.501, 24.56], [-0.491, 10.501, 24.56], [-3.412, 10.501, 24.56], [-6.333, 10.501, 24.56], [-2.438, 13.275, 24.56], [-5.359, 13.275, 24.56]]}, "notes_on_the_results": {"warnings": ["Relaxed from where they part, the two sides would give 4.00 J/m². The work to part is less, since a side lies lower when it's relaxed as it was first made.", "The ceramic itself would cleave for less than the work of adhesion, at 2.34 J/m².", "By PET-MAD's energies of known phases, these two would react, by 0.20 eV an atom. This is their contact before any new phase has grown."]}, "run_times": ["search of a film's placings with PET-MAD (124 atoms): 180 s on 16 vCPUs (AMD EPYC).", "r²SCAN+rVV10 relaxation of a slab, 5 runs (40 to 124 atoms): 48 to 968 s each on 16 vCPUs (AMD EPYC, Intel Xeon).", "r²SCAN+rVV10 levels of a slab (124 atoms): 104 s on 16 vCPUs (AMD EPYC)."]}